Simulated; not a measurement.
{"formula": "C13H13F3O2", "space_group": "P-1", "property": "refractive index and optical absorption", "method": {"name": "r²SCAN+rVV10 by independent particles, moved to HSE06's gap, without excitons, local fields, phonons or spin–orbit coupling", "program": "dft", "known_error": "In our tests on three crystals of molecules or rare-gas atoms the refractive index was 6 to 9% too high, partly because their relaxed cells are denser than the measured ones."}, "notes": ["Local fields, which are strong in a molecule or a molecular ion, would lower the index most along its bonds, and can halve the birefringence, though they hardly changed a carbonate's.", "The onsets rest on HSE06's gap, which is too narrow in such crystals, and leave out excitons, which lower a real edge and so take back much of that error, or reverse it. In our two tests, that gap lay 0.3 and 0.4 eV above the measured edge of absorption.", "Coordinates of k are in the reciprocal axes of the conventional cell.", "The remaining notes are on the crystal's structure and ground state.", "In a crystal of molecules, the gap in r²SCAN+rVV10 was typically 35 to 45% narrower than by G₀W₀ in our tests."], "structure": {"cell": {"a": 5.453, "b": 10.706, "c": 10.734, "alpha": 62.63, "beta": 89, "gamma": 82.02}, "sites": [["C", "2i", 0.0009, 0.196, 0.3288], ["C", "2i", 0.0439, 0.6582, 0.7174], ["C", "2i", 0.111, 0.3359, 0.9087], ["C", "2i", 0.1714, 0.8709, 0.703], ["C", "2i", 0.1768, 0.1833, 0.94], ["C", "2i", 0.262, 0.5769, 0.795], ["C", "2i", 0.262, 0.1565, 0.8189], ["C", "2i", 0.3238, 0.4204, 0.8371], ["C", "2i", 0.3887, 0.791, 0.7811], ["C", "2i", 0.3983, 0.3984, 0.7095], ["C", "2i", 0.4331, 0.6452, 0.8262], ["C", "2i", 0.444, 0.7763, 0.3771], ["C", "2i", 0.4761, 0.2408, 0.7526], ["H", "2i", 0.0544, 0.6212, 0.163], ["H", "2i", 0.0918, 0.3917, 0.3096], ["H", "2i", 0.0635, 0.3411, 1.0056], ["H", "2i", 0.1346, 0.9845, 0.6675], ["H", "2i", 0.1055, 0.1932, 0.7421], ["H", "2i", 0.1709, 0.1346, 0.3895], ["H", "2i", 0.2435, 0.4414, 0.6309], ["H", "2i", 0.2724, 0.9125, 0.1131], ["H", "2i", 0.3192, 0.0427, 0.8559], ["H", "2i", 0.3955, 0.4168, 0.1145], ["H", "2i", 0.4843, 0.3771, 0.9119], ["H", "2i", 0.5252, 0.8416, 0.8064], ["H", "2i", 0.4475, 0.5439, 0.3392], ["O", "2i", 0.1684, 0.0862, 0.0582], ["O", "2i", 0.3181, 0.8084, 0.1512], ["F", "2i", 0.2492, 0.7081, 0.4332], ["F", "2i", 0.3723, 0.277, 0.5217], ["F", "2i", 0.3751, 0.9131, 0.3461]], "relaxed_in": "r²SCAN+rVV10", "starting_structure": "a measured one from the Crystallography Open Database"}, "values": {"refractive_index_at_long_wavelengths": 1.65, "electronic_permittivity": 2.73, "refractive_index_at_589_nm": 1.68, "refractive_index_at_589_nm_by_polarisation": {"at 31° from c": 1.55, "at 30° from a": 1.71, "nearly perpendicular to the ac plane": 1.77}, "birefringence_at_long_wavelengths": 0.193, "birefringence_at_589_nm": 0.213, "abbe_number": 36, "onset_of_direct_absorption_at_1_per_μm_eV": 4.96, "onset_above_band_gap_eV": 0.0, "onset_of_direct_absorption_at_10_per_μm_eV": 5.15, "direct_absorption_at_589_nm_per_μm": 0, "efficiency_of_an_ideal_solar_cell_0.5_μm_thick_by_direct_absorption_percent": 0.0}, "ground_state": {"method": "r²SCAN+rVV10", "program": "dft", "energy_above_hull_meV_per_atom": 194, "magnetic_order": "none"}, "notes_on_the_results": {"notes": ["Every transition is moved up by 0.97 eV, which makes the least direct gap 4.96 eV, as in HSE06. That is also its band gap.", "The transition across r²SCAN+rVV10's least direct gap, at the zone-boundary point k = (0, 0.5, 0.5), is weak: its Kane energy 2|p|²/m is 0.21 eV, as a mean over polarisations. The first transition at that point whose mean Kane energy is 1 eV or more lies 0.72 eV higher.", "Some polarisation reaches 1 per μm at 4.96 eV, and at 5.51 eV all of them do, a spread of 0.54 eV. The first polarisation lies at 43° from b and the last nearly perpendicular to the ab plane, 63° apart.", "Up to 12 eV, the mean ε₂, smoothed by 0.1 eV, has peaks of 0.62 at 5.2 eV, 5.6 at 6.2 eV and 1.4 at 8.8 eV.", "The remaining notes are on the crystal's structure and ground state.", "Its volume ends 10% smaller than in the measured structure from which it began. The calculation leaves out thermal and zero-point expansion."]}, "run_times": {"this_property": ["HSE06 single point with band energies (62 atoms, 12 k-points, bands at 4 k-points): 39 s on 16 vCPUs (Intel Xeon).", "r²SCAN+rVV10 single point with independent-particle optics (62 atoms, 45 k-points, 238 bands, k·p interpolation between the k-points): 72 s on 16 vCPUs (Intel Xeon).", "r²SCAN+rVV10 single point with independent-particle optics (62 atoms, 45 k-points, 1 k-point for the optics, 91 empty bands): 48 s on 16 vCPUs (Intel Xeon).", "Together these used 42 vCPU-minutes."]}}